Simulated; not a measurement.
{"formula": "Sr3PrRhO6", "space_group": "R-3c", "property": "effective masses", "method": {"name": "r²SCAN without spin–orbit coupling or phonons, as the bare bands' conductivity masses, averaged over each edge's carriers at 300 K", "program": "Our DFT code and BoltzTraP2 26.3.1"}, "notes": ["A carrier's mass is the harmonic mean over directions.", "The distance to the next band is the least at one k-point, among the states within 0.1 eV of the edge.", "Real 4f levels, which are left out, can lie within the gap, and then take the place of a band edge.", "Coordinates of k are in the reciprocal axes of the conventional cell.", "The remaining notes are on the crystal's structure and ground state.", "Pr is calculated as trivalent, with its 4f electrons held in the core, so their moment and levels are left out. Its PAW file is pslibrary's, regenerated with an added f projector that was set by agreement with VASP.", "Pr's filled 4f level can really lie above the anions' bands, and narrow the gap greatly.", "The gap in r²SCAN is usually too narrow, unless a real 4f level lies inside it."], "caution": "Some of these results are doubtful; see the notes after them.", "structure": {"cell": {"a": 9.83, "c": 11.635}, "sites": [["Sr", "18e", 0.3706, 0, 0.25], ["Pr", "6a", 0, 0, 0.25], ["Rh", "6b", 0, 0, 0], ["O", "36f", 0.0248, 0.1842, 0.3939]], "relaxed_in": "r²SCAN", "starting_structure": "a guess, made by putting other elements into another crystal's structure, and relaxing or resizing it with learned potentials"}, "values": {"electron_mass_mₑ": 3.4, "electron_masses_by_direction_mₑ": {"in the ab plane": 4.6, "along c": 2.3}, "electron_density_of_states_mass_mₑ": 11, "effective_density_of_conduction_states_at_300_K_per_cm3": 9.2e+20, "conduction_bottom_at": "near k = (0.57, 0, 0.25)", "distance_to_the_next_conduction_band_eV": 0.0, "hole_mass_mₑ": 3.9, "hole_masses_by_direction_mₑ": {"in the ab plane": 4.3, "along c": 3.2}, "hole_density_of_states_mass_mₑ": 7.4, "effective_density_of_valence_states_at_300_K_per_cm3": 5.1e+20, "valence_top_at": "zone-boundary point k = (0.5, 0.5, 0)", "distance_to_the_next_valence_band_eV": 0.0}, "ground_state": {"method": "r²SCAN", "program": "our DFT code", "energy_above_hull_meV_per_atom": 0, "magnetic_order_without_4f_moments": "none"}, "notes_on_the_results": {"on_the_method": {"known_error": "We have no test on bands as narrow as its electrons' and holes', whose masses depend strongly on the functional, and whose real carriers often hop as small polarons."}}, "run_times": {"this_property": ["Our DFT code, r²SCAN single point with band energies, 5 runs (22 atoms, 32 k-points): from 6 s (bands at 28 k-points) to 52 s (bands at 176 k-points) on 16 vCPUs (Intel Xeon), summing to 2.4 min.", "Our DFT code, r²SCAN single point with band energies, 2 runs (22 atoms, 32 k-points): 14 s (bands at 1 k-point) and 32 s (bands at 27 k-points) on 4 vCPUs (Intel Xeon).", "BoltzTraP2, band interpolation and Boltzmann transport (22 atoms, 10 bands, 456 irreducible k-points): 15 s on 4 vCPUs (AMD EPYC).", "Together these used 42 vCPU-minutes."]}}